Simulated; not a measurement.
{"formula": "ZrNiGa2", "space_group": "Cmcm", "property": "Bader charges", "method": {"name": "r²SCAN, with Bader's analysis of the density", "program": "our DFT code", "known_error": "In our tests on over 100 crystals, our DFT code's and VASP's mean charges of an element differed by 0.01 e in the median, and by about 0.3 e at most, in perchlorates, where our DFT code's match a calculation with all the electrons."}, "notes": ["A Bader charge is not an oxidation state: in a salt it's usually smaller, and in an alloy it also counts how the atoms share the space.", "Our own script averages the atoms' charges, and gives any maximum of the density on a bond between two like atoms of a non-metal or metalloid to those atoms.", "Electrons between the atoms, as in an electride, count as an atom's unless the density has a maximum there."], "structure": {"cell": {"a": 4.06, "b": 9.566, "c": 6.295}, "sites": [["Zr", "4c", 0, 0.0769, 0.25], ["Ni", "4c", 0, 0.7932, 0.25], ["Ga", "8f", 0, 0.3671, 0.0503]], "relaxed_in": "r²SCAN", "starting_structure": "a calculated one from the Alexandria database"}, "values": {"mean_charges_e": {"Zr": 1.5, "Ni": -0.83, "Ga": -0.34}, "mean_basin_volumes_Å3": {"Zr": 14.5, "Ni": 14.7, "Ga": 15.9}}, "ground_state": {"method": "r²SCAN", "program": "our DFT code", "energy_above_hull_meV_per_atom": 0, "magnetic_order": "none"}, "run_times": {"this_property": ["Our DFT code, r²SCAN single point with Bader charges (8 atoms, 800 k-points): 40 s on 4 vCPUs (AMD EPYC)."]}}